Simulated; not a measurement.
{"material": "amorphous Mg₄₅Hf₃₁Zr₂₄ oxide", "nominal_atomic_percent": {"Hf": 12.16, "Mg": 17.65, "O": 60.78, "Zr": 9.41}, "how_its_cells_were_made": "The learned potential PET-MAD-S 1.6 cooled 6 melts of about 99 atoms (starting temperature 3900 to 4500 K) at 86 to 99 K/ps, with its pressure corrected to DFT's, to 45% of their starting temperature, and then to 300 K in a few ps. VASP, in r²SCAN+rVV10 without spin, then relaxed each glass's atoms and volume at 0 K. Springs kept the hot anions from pairing. So fast a quench leaves more disorder than a real glass has, and the composition may really crystallise or unmix.", "cell": "Number 6 of 6. One cell's values scatter about the glass's.", "atoms_in_the_cell": {"Hf": 12, "Mg": 18, "O": 62, "Zr": 10}, "structure": {"method": "A learned potential's quench, last relaxed in r²SCAN+rVV10 by our DFT code.", "cubic_cell_side_angstrom": 10.662, "positions_angstrom": {"Hf": [[0.38, 4.66, 2.32], [5.22, 2.24, 0.02], [7.23, 9.69, 2.6], [10.62, 1.45, 3.45], [3.02, 2.72, 3.1], [0.18, 4.01, 5.93], [7.93, 2.29, 1.91], [2.72, 4.49, 10.62], [8.84, 5.76, 8.05], [2.43, 1.23, 5.96], [0.91, 9.47, 8.9], [3.84, 8.56, 6.61]], "Mg": [[8.09, 6.84, 0.73], [8.64, 8.61, 8.63], [5.45, 1.22, 7.54], [5.65, 4.8, 2.23], [6.16, 6.34, 6.6], [6.27, 7.12, 3.79], [9.84, 7.75, 6.11], [7.08, 9.13, 5.68], [3.32, 3.92, 7.71], [2.69, 1.29, 8.99], [9.24, 7.37, 3.11], [1.86, 6.4, 7.42], [0.42, 6.71, 0.16], [7.66, 3.12, 7.79], [4.48, 0.03, 3.92], [10.24, 9.61, 0.99], [5.46, 3.34, 5.22], [7.58, 1.32, 4.97]], "O": [[9.18, 4.07, 9.05], [7.44, 5.85, 2.54], [9.44, 3.38, 2.65], [2.03, 4.72, 6.33], [3.43, 0.73, 2.42], [2.26, 8.26, 7.98], [8.03, 7.45, 7.03], [8.29, 10.56, 6.19], [8.79, 4.34, 6.38], [3.62, 1.99, 7.38], [0.65, 0.15, 5.04], [5.45, 7.97, 5.57], [0.72, 10.37, 2.45], [2.07, 4.7, 3.43], [6.53, 1.85, 9.13], [2.13, 6.12, 1.13], [3.98, 1.77, 4.75], [1.05, 8.59, 0.11], [4.75, 10.02, 7.69], [9.28, 1.92, 0.34], [10.62, 8.0, 4.36], [9.08, 1.55, 8.35], [6.36, 7.26, 10.21], [4.48, 6.47, 3.29], [6.84, 0.69, 1.0], [10.6, 6.09, 7.07], [0.58, 4.4, 0.2], [1.4, 0.43, 10.23], [9.56, 2.15, 5.14], [3.04, 5.61, 8.92], [1.51, 0.3, 7.63], [10.21, 9.19, 7.41], [8.64, 8.65, 1.56], [1.99, 3.07, 9.31], [4.09, 0.6, 10.26], [8.74, 0.67, 2.96], [6.5, 3.41, 1.07], [10.17, 5.15, 4.25], [4.6, 3.7, 9.44], [5.64, 8.59, 2.23], [7.09, 9.7, 9.09], [6.71, 5.5, 4.98], [2.59, 7.34, 5.43], [9.32, 6.95, 9.64], [4.92, 7.39, 8.08], [0.41, 2.59, 7.32], [6.83, 5.14, 8.18], [7.07, 2.88, 3.74], [1.46, 2.53, 4.73], [4.56, 4.89, 6.35], [4.5, 4.0, 3.66], [1.12, 2.56, 2.21], [2.69, 8.7, 2.55], [4.61, 5.6, 0.62], [10.01, 6.28, 1.7], [6.35, 10.58, 4.24], [3.66, 3.11, 1.17], [6.56, 2.28, 6.39], [7.83, 8.33, 4.07], [9.62, 9.94, 9.81], [3.13, 10.0, 5.27], [3.82, 8.75, 0.13]], "Zr": [[5.31, 8.93, 9.42], [1.49, 9.11, 4.1], [3.84, 7.3, 1.61], [8.2, 4.51, 4.27], [8.08, 0.64, 9.86], [3.38, 5.5, 4.78], [10.0, 0.67, 6.71], [5.24, 5.73, 9.33], [2.61, 10.25, 0.98], [10.6, 2.82, 9.54]]}}, "density": {"method": "The volume that VASP's r²SCAN+rVV10 gave after the learned potential's quench.", "known_error": "It was 4% from the measured density (root mean square) in 45 oxide glasses and dense films.", "g_per_cm3": 6.14}, "thermal_conductivity": {"method": "Calculated by the harmonic theory of Allen and Feldman, in r²SCAN+rVV10 without spin, by our plane-wave PAW DFT code. That relaxed the cell's atoms again at its volume, to 0.003 eV/Å, and found its force constants by perturbation theory, at 500 eV and Γ. They were interpolated to 4×4×4 wavevectors, with the long-ranged forces of the Born charges. A mode's diffusivity sums its couplings to the others by the heat flux, and we gave that sum's delta function a Gaussian's standard deviation of 1.2 meV, which is four spacings of the lower half of the modes. The modes have Bose–Einstein statistics, and the structure is frozen at every temperature. Anharmonicity, the long free paths of sound waves, any electrons' heat and a film's interfaces are left out.", "known_error": "It usually reads low, and it failed its check on films. For about 55 bulk oxide glasses at room temperature, it gave a median 0.8 of the measured value, and 0.65 to 1.1 for eight in ten. About a quarter of those were measured as diffusivities, which we multiplied by our own heat capacities. For 19 oxide and nitride films the median was 0.8 too, but that range was 0.5 to 1.6, and it predicted the changes between one laboratory's films no better than assuming none. In–Zn and In–Ga–Zn oxides read 0.45 to 0.75, and no oxide of Hf or Zr could be checked. Other temperatures are nearly unchecked, and the cold values can be much lower still, as Si₃N₄'s was at 100 K.", "at_300_k_w_per_m_k": 0.985, "along_x_y_and_z_at_300_k_w_per_m_k": [0.996, 0.959, 1.0], "by_temperature_w_per_m_k": {"100 K": 0.441, "150 K": 0.65, "200 K": 0.804, "250 K": 0.911, "300 K": 0.985, "400 K": 1.08, "500 K": 1.12, "600 K": 1.15}}, "dielectric_response": {"method": "Perturbation theory in r²SCAN+rVV10 by our DFT code, on a shifted 2×2×2 mesh, with the ions' part from the harmonic modes at Γ. One soft mode can dominate that part in a cell.", "known_error": "These weren't themselves checked against measurements. In 356 oxide cells both constants were a median 2% above those of a method in VASP, whose static constant erred by about 25% against measured oxides. That one was 1.6 to 1.8 times too high for five of nine films with much La or Zr, and only 0.4 to 0.6 of the four highest measured constants, those of Nb₂O₅, SrTa₂O₆, LaLuO₃ and a bismuth borate.", "electronic_dielectric_constant": 3.94, "static_dielectric_constant": 21.3, "mean_born_charges_e": {"Hf": 4.75, "Mg": 2.13, "O": -2.33, "Zr": 4.93}}, "run_times": ["r²SCAN+rVV10 relaxation, perturbation theory with a field and Allen–Feldman sums in our DFT code (102 atoms): 653 s on 16 vCPUs (AMD EPYC)."]}